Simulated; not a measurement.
{"formula": "MgF2", "space_group": "P4_2/mnm", "property": "point defect", "of": {"defect": "interstitial F"}, "method": {"name": "r²SCAN supercell at one k-point, searched from several starting structures in PBEsol, relaxed in VASP, given its energies by single points in our DFT code, corrected for its size, and set against HSE06's band edges", "program": "VASP 6.6.1 for the supercells' structures, with our DFT code for their energies, our DFT code for the band edges and the permittivity, and pydefect 0.10.1 for the correction", "known_error": "This sort of defect wasn't checked systematically, but donors' levels deeper than 0.1 eV were 0.4 eV from measured ones on average, and anion vacancies' 0.6 eV; formation energies were 0.5 eV off for Schottky and Frenkel pairs, nearly all in halides, and a like calculation of neutral oxygen vacancies was 0.8 eV off. All those tests but the oxygen vacancies' had VASP's energies for the supercells, and not our DFT code's. The cells weren't relaxed again in our DFT code, which would usually change the energies only slightly. A capture's relaxation and emission peak are more sensitive to that."}, "notes": ["Charges from +1 to −1 were calculated, in a supercell of 78 atoms whose images lie 9.7 Å apart. There, at one mean-value k-point, away from Γ, VASP relaxed eleven defect structures with PBEsol, and then, with r²SCAN, the best at each charge that the defect held. A relaxation stops, often at its first step in the second functional, once it is predicted to gain under 4 meV more in the first or 8 meV in the second, and that gain is counted. One that runs out of steps may have up to 50 meV left. The size correction (after Kumagai and Oba) uses a static permittivity of 4.6 to 5.4 by axis.", "The remaining notes are on the crystal's structure and ground state.", "The gap of a halide in r²SCAN is typically 25 to 35% too narrow, by our tests."], "caution": "Some of these results are doubtful; see the notes after them.", "values": {"host_band_gap_eV": 9.47, "stable_charges": [1, 0, -1], "transition_levels": [{"charges": "+1/0", "above_valence_band_eV": 0.82, "below_conduction_band_eV": 8.65}, {"charges": "0/-1", "above_valence_band_eV": 3.15, "below_conduction_band_eV": 6.33}], "formation_energy_with_fermi_level_at_valence_band_top_eV": {"+1": 1.73, "0": 2.56, "-1": 5.7}, "formation_energy_with_fermi_level_in_mid_gap_eV": 0.96, "growth_for_these_energies": {"favours_the_defect": "most", "chemical_potentials_from_elements_at_0_K_eV": {"F": -1.09}, "in_equilibrium_with": ["F₂ gas at 1000 K and 1 bar"]}, "opposite_growth": {"chemical_potentials_from_elements_at_0_K_eV": {"F": -5.75}, "in_equilibrium_with": ["elemental Mg"], "adds_to_formation_energy_eV": 4.66}, "unpaired_electrons": {"+1": 0, "0": 1, "-1": 0}, "capture_of_a_carrier": {"charge_before": 0, "captures": "electron", "zero_phonon_line_eV": 6.33, "relaxation_energy_eV": null, "mean_phonon_energy_meV": null, "huang_rhys_factor": null, "classical_barrier_to_nonradiative_capture_eV": null, "emission_peak_if_radiative_eV": null, "emission_width_at_300_K_eV": null}}, "structure": {"cell": {"a": 4.622, "c": 3.046}, "sites": [["Mg", "2a", 0, 0, 0], ["F", "4f", 0.303, 0.303, 0]], "relaxed_in": "r²SCAN", "starting_structure": "a calculated one from the Materials Project"}, "ground_state": {"method": "r²SCAN", "program": "our DFT code", "energy_above_hull_meV_per_atom": 0, "magnetic_order": "none"}, "notes_on_the_results": {"notes": ["Aligned by the mean electrostatic potential, HSE06's valence-band top lies 1.12 eV below r²SCAN's, and its conduction-band bottom 0.31 eV above r²SCAN's, whose gap is 8.04 eV with the supercell's settings. Unless it is said below, a deep level stays put while those edges move, so its depth changes by that edge's shift.", "The formation energies and levels are from single points in our DFT code with r²SCAN, at the same k-point, on the structures that VASP relaxed: the perfect cell's and the defect's at charges of +1, 0 and −1. The elements' energies are our DFT code's too, as the chemical potentials are. The structures, the spins, the orbitals that decide which states count and the relaxation that follows a capture are VASP's. So are r²SCAN's own gap and band edges above, and the energy by which the perfect crystal traps a carrier, which therefore compares only roughly with the energies here.", "At a charge of −1, it has 4 Mg at 2.07 to 2.35 Å and 4 F at 2.22 to 2.45 Å, and one F atom has moved 1.0 Å away from it. At a charge of 0, with one unpaired electron and 90% of the atoms' spin on two F, it has 1 F at 1.88 Å and 2 Mg at 2.01 to 2.16 Å, and one F atom has moved 1.0 Å away from it. At a charge of +1, it has 2 F at 1.64 to 1.88 Å and 1 Mg at 2.00 Å.", "From its element at 0 K, whatever else that would form, it costs 1.09 eV less.", "At a charge of 0 the defect can capture an electron from the conduction-band bottom, which frees 6.33 eV. The energy that the atoms then give to phonons is too sensitive to the small forces that were left on the initial structure, so it isn't given, and nor is what follows from it. Any error in HSE06's gap passes into these energies.", "F₂ is taken as no richer than at 1000 K and 1 bar, and all else is at 0 K. With the Fermi level less than 3.77 eV below the conduction-band bottom its energy is below zero, so it would form until it had pushed the Fermi level back.", "The level (+1/0) lies inside r²SCAN's own valence band, and would leave the gap if it moved with that edge to HSE06's. By this method, the last hole at a charge of +1 is bound hardly more deeply, if at all, than one that traps itself in the perfect crystal, which gains 1.42 eV with its self-interaction avoided. So it may belong or pass to the host, and that charge may not be stable. Each charge's spin was chosen at a k-point that splits degenerate levels, and in PBEsol unless another came close there, so a higher one may be the true one. Only the nearest neighbours are listed, so longer bonds may be left out. HSE06 often makes so wide a gap too narrow, by a few tenths of an eV or, in the widest, by over 2 eV, so levels may lie further from one edge or both than is given, and one just inside the true gap may be missed. The edges' error also passes into the formation energies of charged states, and of those with a shallow or localised carrier.", "The remaining notes are on the crystal's structure and ground state.", "The crystal's relaxation began in space group Pnnm with 6 atoms in the primitive cell, and ended within 0.03 Å of the higher symmetry of space group P4_2/mnm."]}, "run_times": {"this_property": ["Our DFT code, r²SCAN single point, 5 runs: from 4 s (6 atoms, 128 k-points) to 56 s (79 atoms, 1 k-point, spin-polarised) on 4 vCPUs, summing to 2.2 min.", "Our DFT code, HSE06 single point with band energies (6 atoms, 108 k-points, bands at 2 k-points): 10 s on 16 vCPUs (AMD EPYC).", "Our DFT code, r²SCAN single point with band energies (6 atoms, 490 k-points, bands at 4 k-points): 8 s on 4 vCPUs (AMD EPYC).", "Our DFT code, r²SCAN DFPT Γ-point phonons, permittivity and Born charges with their ground state (6 atoms, 128 k-points, further k-points of its own for the field's response): 13 s on 4 vCPUs (AMD EPYC).", "pydefect, finite-size charge corrections, 13 runs: 2 to 3 s each on 4 vCPUs (AMD EPYC), summing to 33 s.", "Its runs, timed or not, include those on the perfect crystal, and any on an element, but not those behind its hull of competing phases."]}}